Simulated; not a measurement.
{"formula": "Na2N2O3·H2O", "space_group": "Pbcm", "property": "band gap under pressure", "method": {"name": "r²SCAN, from cells of slightly less and more volume with the shape and atoms relaxed, at 0 K", "program": "dft", "known_error": "In our tests of r²SCAN on nine mostly stiff crystals without moments, the gap's dE/d ln V was on average 1.0 eV from the measured one and its dE/dP 7 meV per GPa, though a soft crystal's error per GPa can be many times that."}, "notes": ["The remaining notes are on the crystal's structure and ground state.", "The gap in r²SCAN is typically 20 to 30% too narrow, by our tests."], "caution": "Some of these results are doubtful; see the notes after them.", "structure": {"cell": {"a": 6.312, "b": 9.654, "c": 6.644}, "sites": [["Na", "4a", 0, 0, 0], ["Na", "4c", 0.3311, 0.25, 0], ["N", "4d", 0.3861, 0.5244, 0.25], ["N", "4d", 0.4266, 0.973, 0.25], ["H", "8e", 0.1765, 0.7229, 0.6052], ["O", "4c", 0.9241, 0.25, 0], ["O", "4d", 0.2353, 0.4275, 0.25], ["O", "4d", 0.2641, 0.0574, 0.25], ["O", "4d", 0.3924, 0.8392, 0.25]], "relaxed_in": "r²SCAN", "starting_structure": "a measured one from the Crystallography Open Database"}, "values": {"gap_slope_with_pressure_meV_per_GPa": -20.3, "gap_slope_with_log_volume_eV": 0.81, "least_direct_gap_slope_with_log_volume_eV": 0.87, "hydrostatic_bulk_modulus_GPa": 39.9}, "ground_state": {"method": "r²SCAN", "program": "dft", "energy_above_hull_meV_per_atom": 152, "band_gap_eV": 3.36, "magnetic_order": "none"}, "notes_on_the_results": {"notes": ["With 2% less and more volume (steps of 0.02 in ln V), and the shape and atoms relaxed, the pressure changes by +0.84 and −0.75 GPa, which is a bulk modulus of 39.9 GPa. Each 1% of volume changes a by 0.16%, b by 0.40% and c by 0.43%.", "The r²SCAN gap changes by −17 meV when squeezed and by +15 meV when stretched, so dE/d ln V is 0.81 eV and dE/dP is −20.3 meV per GPa.", "The least direct gap changes by −18 meV when squeezed and by +17 meV when stretched, so its dE/d ln V is 0.87 eV and its dE/dP is −21.9 meV per GPa.", "A slope of under 1 eV in the volume is within the method's error, so even its sign is unsure."]}, "run_times": {"this_property": ["r²SCAN relaxation in a fixed cell, 6 runs (40 atoms, 96 k-points): from 23 s (5 steps) to 1.8 min (7 steps) on 16 vCPUs (Intel Xeon), summing to 5.8 min.", "r²SCAN single point with band energies, 3 runs (40 atoms, 24 k-points, bands at 76 k-points): 19 to 26 s each on 16 vCPUs (Intel Xeon), summing to 70 s.", "Together these used 1.9 vCPU-hours."]}}